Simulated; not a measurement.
{"formula": "Ni(O2)F", "space_group": "C222_1", "property": "optical response and colour of a metal", "method": {"name": "r²SCAN+U (U = 2.4 eV on Ni)", "program": "dft", "known_error": "In our tests on 21 metals, its reflectance near 633 nm missed the measured one by 4 percentage points in the median, but by 19 to 28 in copper, TiN and AuAl₂, and in an earlier test by 38 in VN."}, "notes": ["The spectrum is that of independent particles, without local fields or spin–orbit coupling. The free electrons' damping isn't calculated, but taken as 0.1 eV. The transitions between bands are smeared by 0.1 eV, and their lifetimes, which would smooth peaks and dips, are left out.", "A reflectance is a flat surface's at normal incidence, and the colour is that of its mirror reflection in daylight. They and ε are means over polarisations. The film is free-standing and has that mean ε, and the sunlight is AM1.5G. The sphere is far smaller than the wavelength, and a value for a range is a mean over photon energy. The dip is the lowest clear local minimum from 390 to 750 nm, and its place is only rough.", "These are the figures of the magnetic order that is given, and can change much with that order. The plasma energy and colour can be far off if the moments are false.", "The lowest plasmon is taken as the first energy at which ε₁ rises through zero with an ε₂ under 2, or under 5 if that zero is sharp. The strongest peak of energy loss can lie far higher.", "The remaining notes are on the crystal's structure and ground state.", "The crystal's O₂ or O₃ groups have unpaired electrons, which r²SCAN+U spreads into a band. The superoxides of K, Rb and Cs are really insulators (Kováčik et al., 2012, arXiv:1206.1423), and this crystal may well be one too.", "r²SCAN+U can choose the wrong magnetic order, or give one to a crystal that really has none."], "caution": "The crystal's structure or ground state is in some doubt; see the notes after the results.", "values": {"unscreened_plasma_energy_of_free_electrons_eV": 1.56, "least_unscreened_plasma_energy_over_polarisations_eV": 1.33, "polarisation_of_plasmon_and_onset": "along a", "lowest_plasmon_eV": 1.98, "interband_onset_eV": null, "width_of_clear_window_above_plasmon_eV": 0.0, "reflectance_percent": {"450 nm": 17, "550 nm": 10, "633 nm": 37, "650 nm": 38}, "permittivity_at_633_nm": {"ε1": 1.2, "ε2": 1.1}, "dip_in_reflectance": {"wavelength_nm": 550, "reflectance_percent": 10}, "interband_ε2": {"0.5 eV": 17, "0.75 eV": 18, "1 eV": 12, "1.25 eV": 7.5, "1.5 eV": 2.6, "2 eV": 0.98, "3 eV": 2.4, "5 eV": 1.3}, "colour_CIELAB": {"L*": 50, "a*": 31, "b*": 4, "C*": 31}, "sunlight_absorbed_by_an_opaque_piece_percent": 64, "daylight_through_a_10_nm_film_percent": 84, "width_of_hyperbolic_range_eV": 0.53, "absorption_of_a_small_sphere_in_water_um2_per_um3": {"400 to 700 nm": 14, "700 to 1350 nm": 24}, "mean_interband_ε2_from_800_to_2500_nm": 12}, "structure": {"cell": {"a": 5.266, "b": 6.251, "c": 4.828}, "sites": [["Ni", "4b", 0, 0.1991, 0.25], ["O", "8c", 0.158, 0.3954, 0.9788], ["F", "4a", 0.1514, 0, 0]], "relaxed_in": "r²SCAN+U (U = 2.4 eV on Ni)", "starting_structure": "a calculated one from the Alexandria database"}, "ground_state": {"method": "r²SCAN+U", "program": "dft", "energy_above_hull_meV_per_atom": 190, "magnetic_order": "ferromagnetic"}, "notes_on_the_results": {"notes": ["The free electrons' plasma energy is 1.56 eV (1.7 along a, 1.3 along b and 1.7 along c). The plasmon is given for light polarised along a, where the crystal conducts best. That polarisation's ε₁ first rises through zero at 0.40 eV, but with an ε₂ of 16 that is too damped to count as a plasmon. The lowest zero that is sharp, or has little loss, is the plasmon at 1.98 eV. By axis, the lowest plasmons are: 1.98 eV (a zero at 0.40 eV is too damped) along a, 3.31 eV (a zero at 0.32 eV is too damped) along b and 2.16 eV (a zero at 0.27 eV is too damped) along c.", "Up to 8 eV, the mean ε₂ of the transitions between bands has 5 peaks, of which the lowest in energy and the most prominent are 20 at 0.6 eV, 4.5 at 2.6 eV, 3.3 at 3.7 eV and 3.4 at 4.3 eV. For light polarised along a, the ε₂ of the transitions between bands is already over 1 at 0.3 eV, the lowest energy that is looked at, so no onset is given. But it falls under 1 higher up. Counting only energies below 5 eV, it stays there longest from 2.03 eV, and that stretch ends at 3.30 eV. It is over 1 at the plasmon, so no clear window, in which it would stay under 1, opens there.", "At 633 nm, by axis, ε is −0.05 + 1.2i along a, 5.1 + 1.6i along b and −1.5 + 0.45i along c. Depending on the polarisation, it reflects 18% along a, 16% along b and 75% along c, a contrast of 59 points.", "Between 0.5 and 5 eV, a small sphere of it in water absorbs with its most prominent peak at 1.76 eV, where its cross-section for each volume is 61 μm² per μm³ and ε is −3.2 + 1.2i for the polarisation that absorbs most. The sphere's plasmon needs ε₁ near −3.5 and a small ε₂.", "From 1.59 eV to 2.12 eV the crystal is hyperbolic: ε₁ is negative for one polarisation and positive for another, and in both larger in size than ε₂. The loss matters least at 1.97 eV, where ε is −0.02 + 1.2i along a, 5.3 + 1.6i along b and −1.4 + 0.43i along c. Its lower end is set by the positive ε₁, and just beyond it ε is 3.1 + 3.1i along b. Its upper end is set by the negative ε₁, and just beyond it ε is −0.21 + 0.24i along c.", "The remaining notes are on the crystal's structure and ground state.", "Another structure of this formula, one from Alexandria in space group Pmn2_1, lies 82 meV per atom below the crystal."]}, "run_times": {"this_property": ["r²SCAN+U single point with independent-particle optics (8 atoms, 1,152 k-points, 38 empty bands, spin-polarised): 9.6 min on 16 vCPUs (AMD EPYC)."]}}